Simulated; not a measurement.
{"material": "Pm-3m BaMoO₃(100) on I4/mcm Fe₂B(101)", "family": "joints between two conductors", "design": {"substrate": "Fe2B", "film": "BaMoO3", "fit": 1}, "method": "One abrupt interface between two stoichiometric slabs in vacuum, at 0 K, with the film strained to the substrate. Indices are on the axes of each space group's standard setting. Each crystal was relaxed beforehand in r²SCAN+rVV10 in VASP. The learned potential PET-MAD ranked its faces and endings, and with D3 chose the arrangement, and but for magnetic metals and some other magnets set the film's thinning and inner displacements and each slab's far face, which DFT holds as they are. r²SCAN+rVV10 in our DFT code (PAW, 480 eV, dipole correction) relaxed up to 6 Å on each side of the interface, and the same atoms of each slab alone, for up to three pairs of endings. The values are those of the pair with the highest work of separation less the cost of its two cuts, which is the potential's less what the bare slabs gain in DFT.", "check_against_measurements": {"summary": "The works were compared with published values for 30 pairs. The 6 pairs of solid elements, whose values rest on estimated surface energies, were 0.27 J/m² off (root mean square), but the 24 of a metal on a carbide, nitride or boride, mostly measured as liquid drops and then raised by 28% (the median by which the solid metals' calculated surface energies exceed their liquids' measured surface tensions), were 1.3 J/m² too high on average, and their differences hardly beat predicting none (1.15 against 1.26 J/m²). The work functions of 41 faces, nearly all of elements, were 0.31 eV off, and 0.11 eV too low on average. Works between other compounds, and the distance, are unchecked. About a fifth of the library was added after this comparison: most of its magnets, ordered alloys and semimetals, every crystal of over 24 atoms, and those with Pr, Nd or a noble gas.", "properties": {"work of separation": {"bar": "missed, with an error in a change of 1.18 J/m², against a bar of 0.45 and 1.44 for predicting no change", "least_change_taken_as_resolved": "1.45 J/m²"}, "contact potential": {"bar": "missed, with an error in a change of 0.41 eV, against a bar of 0.30 and 0.82 for predicting no change", "least_change_taken_as_resolved": "0.45 eV"}}}, "warnings": ["Nothing tests how far the two crystals would react in time, or whether this interface could be grown. Other faces, endings or oxygen contents can give very different values."], "caution": "Some of these results are doubtful; see the notes after them.", "substrate": {"formula": "Fe2B", "space_group": "I4/mcm", "lattice_lengths_A": [5.081, 5.081, 4.226], "face": "(101)", "cells_in_the_ending": 1, "outer_planes_before_relaxing": "FeB, Fe at 0.5 Å, FeB at 1.8 Å, Fe at 2.2 Å", "on_the_relaxed_bare_face": "each element's outermost atom lies at a depth of 0.0 Å for Fe and 0.4 Å for B", "bare_work_function_eV": 4.22}, "film": {"formula": "BaMoO3", "space_group": "Pm-3m", "lattice_lengths_A": [4.03, 4.03, 4.03], "face": "(100)", "cells_in_the_ending": 1, "outer_planes_before_relaxing": "MoO₂, BaO at 2.0 Å", "on_the_relaxed_bare_face": "each element's outermost atom lies at a depth of 0.0 Å for O, 0.1 Å for Mo and 1.9 Å for Ba", "note": "The lattice lengths are the unstrained crystal's, and the bare levels the strained film's.", "bare_work_function_eV": 3.36}, "fit": "4 cells of BaMoO₃(100) on 4 of Fe₂B(101), with [010] along [1-1-1], in 67.2 Å² and 144 atoms; the film is strained by +3.5% and −0.1% in the plane and −0.9% along its normal", "values": {"work_of_separation_J_per_m2": 2.73, "shortest_distance_across_A": 1.88, "contact_potential_eV": -0.86}, "standard_errors": {}, "definitions": {"work_of_separation_J_per_m2": "The energy to part the interface into two relaxed slabs, with the film still strained.", "shortest_distance_across_A": "The shortest distance between an atom of the substrate and one of the film.", "contact_potential_eV": "The film's work function less the substrate's, on the bare faces that join."}, "search": ["the learned potential PET-MAD, with D3's dispersion, relaxed 32 placings of 2 pairs of endings, and has a work of separation of 3.72 J/m² for this one", "Fe₂B ends, before relaxing and in one cell of its face, in FeB, Fe at 0.5 Å, FeB at 1.8 Å, Fe at 2.2 Å", "BaMoO₃ ends, before relaxing and in one cell of its face, in MoO₂, BaO at 2.0 Å", "the potential has no spin, and was given Cr in place of Fe", "in the search, ferromagnetic Fe₂B kept its bulk's structure throughout"], "other_endings": [], "bonding": "shortest distance across 1.88 Å (O–Fe, the film's atom first); contacts within 1.17 times their covalent radii and 0.7 Å of both atoms' shortest: O–Fe 8.9 per nm² at 1.88–2.08 Å, Mo–Fe 10.4 per nm² at 2.39–3.18 Å, Mo–B 3.0 per nm² at 2.42–2.44 Å", "structure": {"cell_A": [[4.168, 0.0, 0.0], [0.116, 16.112, 0.0], [0.0, 0.0, 35.84]], "symbols": "Fe B Fe Fe B Fe Fe B Fe Fe B Fe Fe B Fe Fe B Fe Fe B Fe Fe B Fe Fe B Fe Fe B Fe Fe B Fe Fe B Fe Fe B Fe Fe B Fe Fe B Fe Fe B Fe Fe B Fe Fe B Fe Fe B Fe Fe B Fe Fe B Fe Fe B Fe Fe B Fe Fe B Fe Fe B Fe Fe B Fe Fe B Fe Fe B Fe Ba O Mo O O Ba O Mo O O Ba O Mo O O Ba O Mo O O Ba O Mo O O Ba O Mo O O Ba O Mo O O Ba O Mo O O Ba O Mo O O Ba O Mo O O Ba O Mo O O Ba O Mo O O", "substrate_atoms": 84, "positions_from_the_learned_potential_A": [[1.74, 3.48, 7.0], [1.72, 1.32, 7.27], [3.81, 1.86, 7.54], [3.81, 4.0, 8.63], [0.65, 0.5, 8.9], [1.7, 2.38, 9.17], [3.77, 1.83, 10.25], [0.65, 3.71, 10.52], [1.66, 0.21, 10.79], [1.66, 2.35, 11.88], [3.75, 2.88, 12.15], [3.73, 0.73, 12.42], [1.63, 0.18, 13.5], [2.68, 2.06, 13.77], [0.59, 2.59, 14.04], [3.69, 0.7, 15.13], [1.61, 1.24, 15.4], [2.66, 3.11, 15.67], [0.56, 2.56, 16.75], [0.54, 0.41, 17.02], [2.62, 0.94, 17.29], [2.82, 7.5, 7.0], [2.79, 5.35, 7.27], [0.71, 5.88, 7.54], [0.71, 8.03, 8.63], [1.72, 4.53, 8.9], [2.77, 6.41, 9.17], [0.67, 5.86, 10.25], [1.72, 7.73, 10.52], [2.74, 4.24, 10.79], [2.74, 6.38, 11.88], [0.65, 6.91, 12.15], [0.63, 4.76, 12.42], [2.7, 4.21, 13.5], [3.75, 6.09, 13.77], [1.66, 6.62, 14.04], [0.59, 4.73, 15.13], [2.68, 5.26, 15.4], [3.73, 7.14, 15.67], [1.63, 6.59, 16.75], [1.61, 4.44, 17.02], [3.69, 4.97, 17.29], [3.89, 11.53, 7.0], [3.87, 9.38, 7.27], [1.78, 9.91, 7.54], [1.78, 12.05, 8.63], [2.79, 8.56, 8.9], [3.84, 10.43, 9.17], [1.74, 9.88, 10.25], [2.79, 11.76, 10.52], [3.81, 8.27, 10.79], [3.81, 10.41, 11.88], [1.72, 10.94, 12.15], [1.7, 8.79, 12.42], [3.77, 8.24, 13.5], [0.65, 10.11, 13.77], [2.74, 10.65, 14.04], [1.66, 8.76, 15.13], [3.75, 9.29, 15.4], [0.63, 11.17, 15.67], [2.7, 10.62, 16.75], [2.68, 8.47, 17.02], [0.59, 9.0, 17.29], [0.79, 15.56, 7.0], [0.77, 13.41, 7.27], [2.85, 13.94, 7.54], [2.85, 16.08, 8.63], [3.87, 12.59, 8.9], [0.75, 14.46, 9.17], [2.82, 13.91, 10.25], [3.87, 15.79, 10.52], [0.71, 12.29, 10.79], [0.71, 14.43, 11.88], [2.79, 14.97, 12.15], [2.77, 12.82, 12.42], [0.67, 12.27, 13.5], [1.72, 14.14, 13.77], [3.81, 14.67, 14.04], [2.74, 12.79, 15.13], [0.65, 13.32, 15.4], [1.7, 15.2, 15.67], [3.77, 14.65, 16.75], [3.75, 12.5, 17.02], [1.66, 13.03, 17.29], [3.11, 4.95, 28.72], [1.01, 2.93, 28.84], [1.01, 2.93, 26.86], [3.1, 2.93, 26.88], [1.03, 4.95, 26.86], [3.11, 4.95, 24.82], [1.01, 2.94, 24.84], [1.05, 2.92, 22.86], [3.15, 2.92, 22.88], [0.99, 4.94, 22.9], [2.98, 4.96, 20.97], [1.17, 2.92, 20.88], [1.52, 2.99, 18.76], [3.55, 2.46, 18.53], [0.52, 4.85, 19.05], [3.08, 0.92, 28.72], [1.1, 15.01, 28.84], [1.1, 15.02, 26.86], [3.18, 15.02, 26.88], [1.0, 0.92, 26.86], [3.08, 0.92, 24.82], [1.1, 15.02, 24.84], [1.17, 15.01, 22.84], [3.25, 15.01, 22.86], [1.08, 0.91, 22.9], [3.4, 0.9, 20.85], [1.26, 15.06, 20.87], [1.33, 15.11, 18.67], [3.46, 14.95, 18.82], [1.67, 0.96, 19.06], [3.17, 13.0, 28.72], [1.07, 10.99, 28.84], [1.07, 10.99, 26.86], [3.16, 10.99, 26.88], [1.09, 13.0, 26.86], [3.16, 13.0, 24.82], [1.07, 10.99, 24.84], [1.02, 11.0, 22.84], [3.1, 10.99, 22.86], [1.1, 13.01, 22.86], [3.23, 13.04, 20.8], [0.92, 11.0, 20.86], [0.8, 11.03, 18.72], [2.86, 10.85, 18.9], [1.27, 13.06, 19.09], [3.14, 8.97, 28.72], [1.04, 6.96, 28.84], [1.04, 6.96, 26.86], [3.13, 6.96, 26.88], [1.06, 8.97, 26.86], [3.13, 8.97, 24.82], [1.04, 6.96, 24.84], [0.97, 6.97, 22.86], [3.06, 6.97, 22.88], [0.99, 8.98, 22.87], [2.89, 8.99, 20.8], [0.89, 6.92, 20.89], [0.53, 6.89, 18.81], [2.67, 6.52, 18.69], [0.74, 8.95, 19.13]], "relaxed_positions_A": [[1.74, 3.48, 7.0], [1.72, 1.32, 7.27], [3.81, 1.86, 7.54], [3.81, 4.0, 8.63], [0.65, 0.5, 8.9], [1.7, 2.38, 9.17], [3.77, 1.83, 10.25], [0.65, 3.71, 10.52], [1.66, 0.21, 10.79], [1.66, 2.35, 11.88], [3.75, 2.88, 12.15], [3.73, 0.71, 12.4], [1.62, 0.21, 13.52], [2.73, 2.1, 13.68], [0.62, 2.57, 14.03], [3.6, 0.7, 15.12], [1.55, 1.18, 15.45], [2.67, 3.05, 15.61], [0.56, 2.57, 16.66], [0.56, 0.47, 16.84], [2.59, 1.13, 17.41], [2.82, 7.5, 7.0], [2.79, 5.35, 7.27], [0.71, 5.88, 7.54], [0.71, 8.03, 8.63], [1.72, 4.53, 8.9], [2.77, 6.41, 9.17], [0.67, 5.86, 10.25], [1.72, 7.73, 10.52], [2.74, 4.24, 10.79], [2.74, 6.38, 11.88], [0.65, 6.91, 12.15], [0.65, 4.74, 12.41], [2.73, 4.25, 13.52], [3.83, 6.13, 13.71], [1.74, 6.61, 14.05], [0.59, 4.73, 15.11], [2.69, 5.22, 15.48], [3.83, 7.11, 15.67], [1.73, 6.63, 16.76], [1.74, 4.43, 16.86], [3.85, 4.94, 17.37], [3.89, 11.53, 7.0], [3.87, 9.38, 7.27], [1.78, 9.91, 7.54], [1.78, 12.05, 8.63], [2.79, 8.56, 8.9], [3.84, 10.43, 9.17], [1.74, 9.88, 10.25], [2.79, 11.76, 10.52], [3.81, 8.27, 10.79], [3.81, 10.41, 11.88], [1.72, 10.94, 12.15], [1.72, 8.78, 12.41], [3.8, 8.26, 13.5], [0.7, 10.16, 13.74], [2.77, 10.67, 14.07], [1.68, 8.78, 15.06], [3.77, 9.31, 15.41], [0.69, 11.15, 15.72], [2.84, 10.64, 17.03], [2.8, 8.54, 16.77], [0.72, 8.98, 17.26], [0.79, 15.56, 7.0], [0.77, 13.41, 7.27], [2.85, 13.94, 7.54], [2.85, 16.08, 8.63], [3.87, 12.59, 8.9], [0.75, 14.46, 9.17], [2.82, 13.91, 10.25], [3.87, 15.79, 10.52], [0.71, 12.29, 10.79], [0.71, 14.43, 11.88], [2.79, 14.97, 12.15], [2.78, 12.81, 12.41], [0.67, 12.29, 13.52], [1.75, 14.2, 13.71], [3.82, 14.69, 14.06], [2.65, 12.82, 15.08], [0.55, 13.33, 15.42], [1.63, 15.15, 15.69], [3.68, 14.68, 16.97], [3.73, 12.6, 16.79], [1.61, 13.08, 17.24], [3.11, 5.09, 28.87], [1.01, 3.07, 28.99], [1.01, 3.08, 27.01], [3.1, 3.08, 27.03], [1.03, 5.09, 27.01], [3.11, 5.09, 24.97], [1.01, 3.08, 24.99], [1.02, 3.07, 23.0], [3.11, 3.07, 23.03], [1.0, 5.12, 23.04], [3.02, 5.05, 21.06], [1.05, 3.08, 21.03], [1.22, 3.18, 18.87], [3.17, 3.05, 19.09], [0.68, 5.09, 19.19], [3.08, 1.06, 28.87], [1.1, 15.16, 28.99], [1.1, 15.16, 27.01], [3.19, 15.16, 27.03], [1.0, 1.06, 27.01], [3.08, 1.06, 24.97], [1.1, 15.16, 24.99], [1.15, 15.16, 22.97], [3.23, 15.16, 22.99], [1.04, 1.05, 23.01], [3.26, 1.07, 20.97], [1.21, 15.18, 20.93], [1.29, 15.25, 18.79], [3.38, 15.13, 18.94], [1.43, 1.11, 19.14], [3.17, 13.15, 28.87], [1.07, 11.13, 28.99], [1.07, 11.13, 27.01], [3.16, 11.13, 27.03], [1.09, 13.15, 27.01], [3.17, 13.15, 24.97], [1.07, 11.14, 24.99], [1.05, 11.14, 22.98], [3.14, 11.14, 22.99], [1.1, 13.16, 22.97], [3.22, 13.18, 20.9], [1.01, 11.11, 20.95], [0.95, 11.11, 18.89], [3.04, 11.01, 19.01], [1.24, 13.13, 19.08], [3.14, 9.12, 28.87], [1.04, 7.1, 28.99], [1.04, 7.1, 27.01], [3.13, 7.1, 27.03], [1.06, 9.12, 27.01], [3.14, 9.12, 24.97], [1.04, 7.11, 24.99], [1.01, 7.11, 23.03], [3.09, 7.11, 23.04], [1.02, 9.09, 23.02], [3.02, 9.13, 20.97], [0.97, 7.09, 21.07], [0.75, 7.07, 19.04], [2.98, 7.04, 19.21], [0.86, 9.09, 19.13]], "largest_force_eV_per_A": 0.097}, "notes_on_the_results": {"warnings": ["Relaxation hadn't settled in the joined cell (0.10 eV/Å)."]}, "run_times": ["structure search with the learned potential PET-MAD and D3 (144 atoms): 329 s on 16 vCPUs (AMD EPYC).", "r²SCAN+rVV10 relaxation of a slab in our DFT code, 5 runs (60 to 144 atoms): 251 to 4,327 s each on 16 vCPUs (Intel Xeon).", "r²SCAN+rVV10 single point of a slab in our DFT code (144 atoms): 413 s on 60 vCPUs (AMD EPYC).", "r²SCAN+rVV10 single point of a slab in our DFT code, 2 runs (60 to 84 atoms): 48 to 162 s each on 16 vCPUs (AMD EPYC).", "r²SCAN+rVV10 single point of a slab in our DFT code, with no result as it stopped with an error, 2 runs: 968 to 1,019 s each on 16 vCPUs (Intel Xeon)."]}